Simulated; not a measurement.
{"series": "Al(CH2CHCH2)I* → Al(CH2CHCH2)* + I*, on the clean faces of conductors", "what_changes": "the face", "about": "These values are gathered from the members' own records, and the series may have further members that aren't given here. A pair of members is compared in the methods that have both. The methods disagree on it if two put it in opposite orders, each by more than any stated margin, and it's otherwise too close to tell if one is within that margin. Signs are counted likewise. A percentage is null where the mean size is within the margin. Agreement between methods doesn't show that they're right.", "quantities": [{"quantity": "the reaction's energy, in eV", "methods_and_checks": ["Plane-wave PAW DFT. rev-vdW-DF2 made the structures and vibrations, from starts that learned potentials proposed, and r²SCAN+rVV10, optB88-vdW and RPBE are single points on those structures. optB88-vdW is close kin to rev-vdW-DF2, so their agreement shows little, and RPBE has no dispersion, so it binds large fragments too weakly. A star marks what is adsorbed. Each fragment is alone in its cell on a clean face, where a film that grows is crowded and rough. Energies are electronic, with no zero-point energy unless they say so. Against 9 binding energies of H, O and small molecules on Ru, Rh and Ir, derived from measurements, the mean absolute error was 0.33 eV (29% of the mean size) in rev-vdW-DF2, 0.49 (43%) in r²SCAN+rVV10, 0.33 (29%) in optB88-vdW and 0.29 (25%) in RPBE. In rev-vdW-DF2, all of them were too strong. RPBE's error is mostly that of NH₃ and two alkanes, which it binds too weakly or not at all. In rev-vdW-DF2, 7 differences between them of over 0.2 eV (0.61 on average) were 25% off, and 100% had the right sign. So rev-vdW-DF2 missed our pass mark (0.2 eV and 25%, with differences under 50% off and 85% right in sign). Trends between faces are barely tested. No measured case had a halogen, a precursor or a large ligand, or was on Mo or a compound. In all 26 whole reactions that were checked against tabulated enthalpies (of metal halides, carbonyls and RuO₄), all four methods put the way from the gaseous precursor to the film too far uphill, by a mean 1.6 to 1.9 eV a molecule (47% to 57% of the mean size). Their spread doesn't show this error, and how it's shared among the steps is unknown."], "members": [{"member": "CoAl(110)", "rev-vdW-DF2": -0.46, "optB88-vdW": -0.38, "RPBE": -0.41}, {"member": "IrAl(110)", "rev-vdW-DF2": -0.04, "r²SCAN+rVV10": -0.1, "optB88-vdW": 0.07, "RPBE": 0.19}, {"member": "NiAl(100)", "rev-vdW-DF2": -0.32, "r²SCAN+rVV10": -0.5, "optB88-vdW": -0.23, "RPBE": -0.24}, {"member": "NiAl(110)", "rev-vdW-DF2": 0.03, "r²SCAN+rVV10": -0.1, "optB88-vdW": 0.11, "RPBE": -0.01}, {"member": "Ni₂Al₃(10-11)", "rev-vdW-DF2": -0.05, "r²SCAN+rVV10": -0.01, "optB88-vdW": -0.06, "RPBE": -0.13}, {"member": "RhAl(110)", "rev-vdW-DF2": -0.21, "r²SCAN+rVV10": -0.21, "optB88-vdW": -0.24, "RPBE": -0.52}]}, {"quantity": "the barrier, as the rise from the reactants to the highest of them, the top and the products, in eV"}]}